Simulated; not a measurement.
{"formula": "Ba2Zn2Al", "space_group": "C2/m", "property": "optical response and colour of a metal", "method": {"name": "r²SCAN", "program": "dft", "known_error": "In our tests on 21 metals, its reflectance near 633 nm missed the measured one by 4 percentage points in the median, but by 19 to 28 in copper, TiN and AuAl₂, and in an earlier test by 38 in VN."}, "notes": ["The spectrum is that of independent particles, without local fields or spin–orbit coupling. The free electrons' damping isn't calculated, but taken as 0.1 eV. The transitions between bands are smeared by 0.1 eV, and their lifetimes, which would smooth peaks and dips, are left out.", "A reflectance is a flat surface's at normal incidence, and the colour is that of its mirror reflection in daylight. They and ε are means over polarisations. The film is free-standing and has that mean ε, and the sunlight is AM1.5G. The sphere is far smaller than the wavelength, and a value for a range is a mean over photon energy. The dip is the lowest clear local minimum from 390 to 750 nm, and its place is only rough.", "The lowest plasmon is taken as the first energy at which ε₁ rises through zero with an ε₂ under 2, or under 5 if that zero is sharp. The strongest peak of energy loss can lie far higher. Over 8 eV ε₁ often grazes zero, so the plasmon can be many eV wide, and another zero could have counted. Its energy hasn't been tested against measurement."], "structure": {"cell": {"a": 12.85, "b": 4.558, "c": 12.093, "beta": 118.59}, "sites": [["Ba", "4i", 0.0002, 0, 0.3448], ["Ba", "4i", 0.1992, 0, 0.1143], ["Zn", "4i", 0.304, 0, 0.4457], ["Zn", "4i", 0.4957, 0, 0.8845], ["Al", "4i", 0.2911, 0, 0.6591]], "relaxed_in": "r²SCAN", "starting_structure": "a calculated one from the Alexandria database"}, "values": {"unscreened_plasma_energy_of_free_electrons_eV": 2.56, "least_unscreened_plasma_energy_over_polarisations_eV": 1.6, "polarisation_of_plasmon_and_onset": "in the direction in which the crystal conducts best", "lowest_plasmon_eV": 9.4, "interband_onset_eV": null, "reflectance_percent": {"450 nm": 49, "550 nm": 48, "633 nm": 52, "650 nm": 53}, "permittivity_at_633_nm": {"ε1": -3.0, "ε2": 13}, "dip_in_reflectance": {"wavelength_nm": 490, "reflectance_percent": 45}, "interband_ε2": {"0.5 eV": 53, "0.75 eV": 35, "1 eV": 26, "1.25 eV": 21, "1.5 eV": 16, "2 eV": 12, "3 eV": 8.9, "5 eV": 3.8}, "plasmonic_quality_−ε1/ε2_at_633_nm": 0.23, "colour_CIELAB": {"L*": 75, "a*": 3, "b*": 0, "C*": 3}, "sunlight_absorbed_by_an_opaque_piece_percent": 45, "daylight_through_a_10_nm_film_percent": 36, "width_of_hyperbolic_range_eV": 0.0, "absorption_of_a_small_sphere_in_water_um2_per_um3": {"400 to 700 nm": 23, "700 to 1350 nm": 7.8}, "mean_interband_ε2_from_800_to_2500_nm": 28}, "ground_state": {"method": "r²SCAN", "program": "dft", "energy_above_hull_meV_per_atom": 44, "magnetic_order": "none"}, "notes_on_the_results": {"notes": ["The free electrons' plasma energy is 2.56 eV (3.2 along b, 2.6 nearly perpendicular to the ab plane and 1.6 at 8° from a). The plasmon is given for light polarised in the direction in which the crystal conducts best. With the transitions between bands, the lowest plasmon lies at 9.40 eV, where that polarisation's ε₁ rises through zero and ε₂, with the free electrons' part, is 0.54.", "For light polarised in the direction in which the crystal conducts best, the ε₂ of the transitions between bands is already over 1 at 0.3 eV, the lowest energy that is looked at, so no onset is given. A clear window, in which it stays under 1 just above the plasmon, is looked for only where the plasmon lies under 5 eV.", "At 633 nm, by axis, ε is −5.3 + 13i along b, −4.6 + 13i at 45° from c and 0.98 + 13i at 16° from a. Depending on the polarisation, the reflectance runs from 45 to 56%, a contrast of 11 points.", "The absorption of a small sphere of it in water has no strong, clear peak between 0.5 and 5 eV, but rises to 130 μm² per μm³ by 5 eV. The sphere's plasmon needs ε₁ near −3.5 and a small ε₂.", "From 1.65 eV to 2.80 eV, ε₁ is negative for one polarisation and positive for another, and that is the widest of several such stretches. But to count as hyperbolic it has to be larger in size than ε₂ in both, and no such range is 0.05 eV wide. Within that stretch it comes nearest at 2.56 eV, where ε is −3.6 + 9.9i along b and 2.8 + 12i at 31° from c."]}, "run_times": {"this_property": ["r²SCAN single point with independent-particle optics (10 atoms, 225 k-points, 153 bands, k·p interpolation between the k-points): 57 s on 16 vCPUs (AMD EPYC)."]}}